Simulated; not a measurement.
{"material": "amorphous PScO₄ on GaN", "family": "amorphous insulators on GaN and silicon carbide", "design": {"channel": "GaN", "host": "P", "guest": "Sc", "share": 0.5, "nitrogen": 0}, "what": "one cell of amorphous PScO₄", "formula": "Sc18O72P18", "method": "Quenched from the melt with the learned potential PET-MAD, which also gave the vibrations, and relaxed with its cell in r²SCAN (our DFT code). The gap with vibrations is from one snapshot, so its difference from the gap at rest is noisy. A gap is at Γ. It passes over one filled level for every 20 anions, and up to as many empty ones that are spread over fewer than ten atoms. The optical permittivity is from r²SCAN in VASP.", "check_against_measurements": {"summary": "Barriers for holes were compared with 18 photoemission values from three groups, mostly of simple oxides on GaN. A change of insulator within one group's values was 0.63 eV off, against 1.03 eV for predicting no change, but among the metal oxides alone it was hardly better than predicting no change. Barriers for electrons failed the same check (1.6 eV off, no better than no change), and oxynitrides, the interface's own dipole and the other properties are unchecked.", "properties": {"barrier for holes": {"bar": "missed, with an error in a change of 0.63 eV, where 0.5 was allowed and predicting no change gives 1.03", "least_change_taken_as_resolved": "0.65 eV"}}, "failed": {"barrier for electrons": "an error in a change of 1.63 eV, against a bar of 0.50 and 1.60 for predicting no change"}}, "known_limit": "Against 12 measured cases on GaN and SiC, ten of this method's conduction edges were within about 0.8 eV, as often high as low. MgO's was about 3 eV too low, and that of an oxide of Al and Ti 1.5 eV too high. So a change in the barrier for electrons between insulators was no better than predicting none.", "caveats": ["By our own rule, a cell is partly crystallised if its cations' strongest Bragg peak is over half a perfect crystal's. Glassy ones have 0.15 to 0.4 of it, and some lie between.", "The hybrid's gaps of these glasses can miss those of real films by about 2 eV either way. Silica's is 9.9 eV against a measured 8.9 (Afanas'ev and Stesmans, 2000), and MgO's barriers on GaN are 2.3 eV for holes and 0.1 for electrons, against a measured 1.2 and 2.8 (Supardan and colleagues, 2019)."], "quench_ps": 13.8, "partly_crystallised": false, "density_g_cm3": 2.657, "optical_permittivity_zz": 2.683, "gap_ev": {"r2scan": 4.71, "hse06": 6.021, "dielectric_dependent_pbe0": 8.137, "dielectric_dependent_pbe0_with_vibrations": 8.014}, "cations": {"P": {"anions_around": 4.0, "median_bond_angstrom": 1.537}, "Sc": {"anions_around": 5.778, "median_bond_angstrom": 2.113}}, "largest_force_left_ev_angstrom": 0.044, "structure_from_learned_potential": {"lattice_angstrom": [[11.708, 0.0, 0.0], [0.0, 11.708, 0.0], [0.0, 0.0, 11.708]], "sites_fractional": [["P", 0.7792, 0.0278, 0.5139], ["O", 0.6062, 0.2762, 0.231], ["O", 0.13, 0.0098, 0.5623], ["P", 0.881, 0.2962, 0.7201], ["O", 0.7591, 0.7028, 0.6647], ["O", 0.6967, 0.4524, 0.878], ["O", 0.1128, 0.729, 0.1292], ["Sc", 0.8187, 0.527, 0.6465], ["O", 0.8968, 0.0828, 0.4962], ["O", 0.7795, 0.4161, 0.0623], ["O", 0.13, 0.7547, 0.5981], ["O", 0.9169, 0.8562, 0.2067], ["O", 0.9474, 0.7413, 0.4504], ["O", 0.7923, 0.2791, 0.3352], ["Sc", 0.5888, 0.1664, 0.1066], ["P", 0.5666, 0.8063, 0.1031], ["Sc", 0.1236, 0.462, 0.2885], ["O", 0.9904, 0.902, 0.7216], ["P", 0.7084, 0.8186, 0.6268], ["Sc", 0.1692, 0.4863, 0.9577], ["O", 0.6907, 0.0445, 0.1402], ["P", 0.522, 0.1684, 0.8065], ["Sc", 0.6401, 0.2965, 0.5877], ["O", 0.0448, 0.5949, 0.9394], ["O", 0.9185, 0.0515, 0.268], ["O", 0.1774, 0.2613, 0.555], ["O", 0.1567, 0.3929, 0.1246], ["Sc", 0.0181, 0.881, 0.551], ["O", 0.2202, 0.571, 0.649], ["O", 0.0321, 0.3386, 0.4121], ["O", 0.7166, 0.0072, 0.4038], ["O", 0.2967, 0.157, 0.693], ["P", 0.0018, 0.9484, 0.2477], ["P", 0.0446, 0.3232, 0.0954], ["O", 0.6144, 0.8197, 0.5451], ["Sc", 0.5546, 0.4724, 0.7666], ["O", 0.3093, 0.7802, 0.1904], ["O", 0.6371, 0.2775, 0.9886], ["O", 0.0517, 0.1949, 0.0948], ["Sc", 0.2213, 0.0206, 0.4162], ["P", 0.6747, 0.3409, 0.3196], ["O", 0.8644, 0.546, 0.4858], ["P", 0.3395, 0.9096, 0.1628], ["Sc", 0.679, 0.7343, 0.859], ["Sc", 0.975, 0.7261, 0.0234], ["Sc", 0.4404, 0.575, 0.9878], ["O", 0.3893, 0.4555, 0.7076], ["P", 0.3951, 0.1407, 0.6092], ["O", 0.8052, 0.216, 0.79], ["O", 0.6547, 0.4678, 0.639], ["Sc", 0.1308, 0.1397, 0.6769], ["Sc", 0.8842, 0.5134, 0.9377], ["P", 0.1513, 0.2819, 0.4323], ["O", 0.0825, 0.5767, 0.4881], ["Sc", 0.7447, 0.0547, 0.7865], ["O", 0.4622, 0.2408, 0.5657], ["O", 0.2345, 0.3603, 0.3696], ["O", 0.3187, 0.9729, 0.2727], ["O", 0.4726, 0.9052, 0.1367], ["O", 0.0667, 0.9236, 0.3618], ["O", 0.0892, 0.9792, 0.1586], ["O", 0.0324, 0.8733, 0.9374], ["O", 0.9996, 0.5991, 0.681], ["O", 0.6904, 0.8803, 0.7451], ["O", 0.2979, 0.5802, 0.8552], ["O", 0.4179, 0.201, 0.0854], ["O", 0.0084, 0.3759, 0.9817], ["O", 0.085, 0.0522, 0.8441], ["O", 0.2181, 0.6045, 0.27], ["O", 0.6192, 0.8363, 0.9878], ["Sc", 0.933, 0.1979, 0.3594], ["O", 0.6523, 0.809, 0.1994], ["O", 0.9768, 0.5698, 0.3115], ["O", 0.8248, 0.674, 0.9014], ["O", 0.236, 0.201, 0.9736], ["O", 0.82, 0.3244, 0.605], ["O", 0.2842, 0.956, 0.0564], ["O", 0.2775, 0.6046, 0.067], ["O", 0.6013, 0.0932, 0.8761], ["O", 0.7117, 0.0933, 0.6055], ["O", 0.9696, 0.3599, 0.1996], ["O", 0.6127, 0.3382, 0.4326], ["O", 0.8874, 0.6017, 0.0985], ["O", 0.1349, 0.1644, 0.368], ["O", 0.486, 0.0865, 0.7053], ["O", 0.996, 0.2412, 0.7009], ["P", 0.6658, 0.4034, 0.9967], ["P", 0.1041, 0.6297, 0.615], ["O", 0.4985, 0.6968, 0.0933], ["O", 0.5654, 0.4712, 0.0444], ["O", 0.4158, 0.2035, 0.874], ["O", 0.188, 0.4155, 0.7943], ["P", 0.2771, 0.4996, 0.7527], ["O", 0.3625, 0.057, 0.5151], ["P", 0.9603, 0.6154, 0.4333], ["P", 0.3533, 0.2538, 0.9873], ["Sc", 0.1443, 0.0613, 0.0184], ["P", 0.9947, 0.9522, 0.8408], ["O", 0.5429, 0.622, 0.8522], ["O", 0.5733, 0.2779, 0.7576], ["O", 0.6977, 0.4646, 0.2851], ["O", 0.8132, 0.9043, 0.5711], ["P", 0.2248, 0.6772, 0.1628], ["O", 0.3522, 0.3833, 0.9763], ["O", 0.8919, 0.418, 0.774], ["Sc", 0.8459, 0.4914, 0.2086], ["Sc", 0.7564, 0.9438, 0.2425], ["O", 0.8754, 0.9981, 0.8718]]}, "structure_after_r2scan": {"lattice_angstrom": [[11.826, -0.26, -0.102], [-0.26, 11.061, -0.34], [-0.102, -0.34, 12.052]], "sites_fractional": [["P", 0.7652, 0.9848, 0.5175], ["O", 0.6031, 0.2605, 0.2525], ["O", 0.1302, 0.0454, 0.5615], ["P", 0.88, 0.2898, 0.7013], ["O", 0.7233, 0.679, 0.6838], ["O", 0.6881, 0.4428, 0.8804], ["O", 0.1273, 0.7576, 0.1048], ["Sc", 0.8179, 0.5335, 0.6452], ["O", 0.8912, 0.0285, 0.5201], ["O", 0.7786, 0.4198, 0.056], ["O", 0.1377, 0.7689, 0.6085], ["O", 0.9312, 0.8689, 0.1977], ["O", 0.9524, 0.7558, 0.4558], ["O", 0.7979, 0.2605, 0.3388], ["Sc", 0.5856, 0.1564, 0.1171], ["P", 0.5691, 0.8205, 0.1002], ["Sc", 0.1153, 0.465, 0.2762], ["O", 0.9812, 0.9078, 0.723], ["P", 0.6693, 0.7934, 0.6414], ["Sc", 0.1586, 0.489, 0.9475], ["O", 0.7118, 0.0578, 0.1395], ["P", 0.5074, 0.1456, 0.8082], ["Sc", 0.6511, 0.2635, 0.5932], ["O", 0.0419, 0.6016, 0.9281], ["O", 0.9341, 0.0618, 0.3003], ["O", 0.1481, 0.3098, 0.5604], ["O", 0.1499, 0.3955, 0.1113], ["Sc", 0.0276, 0.9021, 0.56], ["O", 0.2061, 0.5671, 0.6566], ["O", 0.0498, 0.3033, 0.3768], ["O", 0.7172, 0.9832, 0.4017], ["O", 0.3166, 0.1811, 0.6575], ["P", 0.0167, 0.9635, 0.2565], ["P", 0.0334, 0.3248, 0.0808], ["O", 0.5596, 0.7804, 0.5851], ["Sc", 0.5496, 0.4573, 0.7614], ["O", 0.3202, 0.7918, 0.1866], ["O", 0.6231, 0.2725, 0.9997], ["O", 0.032, 0.1897, 0.0716], ["Sc", 0.2358, 0.0203, 0.4153], ["P", 0.6857, 0.3303, 0.3334], ["O", 0.8578, 0.5534, 0.4892], ["P", 0.3493, 0.9291, 0.1617], ["Sc", 0.6756, 0.7279, 0.8682], ["Sc", 0.9776, 0.7429, 0.0182], ["Sc", 0.4377, 0.5673, 0.9863], ["O", 0.3816, 0.4551, 0.6975], ["P", 0.4069, 0.1078, 0.6016], ["O", 0.774, 0.2262, 0.748], ["O", 0.6667, 0.4383, 0.653], ["Sc", 0.1498, 0.1849, 0.6817], ["Sc", 0.8798, 0.5126, 0.9352], ["P", 0.1701, 0.3054, 0.4371], ["O", 0.0739, 0.5802, 0.4962], ["Sc", 0.7406, 0.0513, 0.7838], ["O", 0.4976, 0.1828, 0.5479], ["O", 0.2279, 0.4169, 0.3901], ["O", 0.3358, 0.9988, 0.2702], ["O", 0.4831, 0.9323, 0.1328], ["O", 0.0844, 0.9253, 0.3595], ["O", 0.1023, 0.0098, 0.1763], ["O", 0.0271, 0.9085, 0.9378], ["O", 0.9933, 0.6148, 0.6816], ["O", 0.6788, 0.8737, 0.7539], ["O", 0.2896, 0.5746, 0.8525], ["O", 0.4193, 0.2046, 0.0871], ["O", 0.0003, 0.3762, 0.9695], ["O", 0.1007, 0.0715, 0.8336], ["O", 0.1983, 0.6226, 0.2507], ["O", 0.6235, 0.8474, 0.9902], ["Sc", 0.9171, 0.1981, 0.4234], ["O", 0.6542, 0.8197, 0.1947], ["O", 0.9719, 0.5692, 0.3207], ["O", 0.8256, 0.6805, 0.9072], ["O", 0.2347, 0.2087, 0.9825], ["O", 0.8484, 0.2994, 0.5747], ["O", 0.2885, 0.9659, 0.0597], ["O", 0.2738, 0.6049, 0.0593], ["O", 0.598, 0.0818, 0.8683], ["O", 0.7018, 0.0628, 0.6033], ["O", 0.9645, 0.3734, 0.1809], ["O", 0.6392, 0.3355, 0.4493], ["O", 0.9034, 0.611, 0.0953], ["O", 0.2296, 0.192, 0.3966], ["O", 0.4678, 0.0523, 0.7096], ["O", 0.9846, 0.2207, 0.7124], ["P", 0.6603, 0.4048, 0.9989], ["P", 0.1008, 0.6388, 0.6211], ["O", 0.4912, 0.7094, 0.0864], ["O", 0.5753, 0.4878, 0.0521], ["O", 0.4031, 0.1637, 0.8809], ["O", 0.1887, 0.39, 0.7828], ["P", 0.2713, 0.491, 0.7466], ["O", 0.3618, 0.002, 0.5266], ["P", 0.9578, 0.6211, 0.4402], ["P", 0.3586, 0.2468, 0.9875], ["Sc", 0.1407, 0.0576, 0.0203], ["P", 0.9978, 0.98, 0.8336], ["O", 0.537, 0.6113, 0.8576], ["O", 0.5459, 0.2634, 0.7589], ["O", 0.7137, 0.4562, 0.2933], ["O", 0.7665, 0.8536, 0.5649], ["P", 0.2245, 0.6913, 0.1487], ["O", 0.3772, 0.3791, 0.96], ["O", 0.8895, 0.4194, 0.7569], ["Sc", 0.8455, 0.5016, 0.2005], ["Sc", 0.774, 0.9568, 0.238], ["O", 0.8844, 0.0377, 0.8611]]}, "run_times": ["r²SCAN and HSE06 on the channel's crystal in our DFT code (4 atoms): 11 s on 16 vCPUs (Intel Xeon).", "melt, quench and vibrations of the glass with PET-MAD, 6 runs (108 atoms): 1,776 to 3,409 s each on 4 vCPUs (AMD EPYC).", "r²SCAN relaxation of the glass in our DFT code, 6 runs (108 atoms): 344 to 529 s each on 16 vCPUs (AMD EPYC, Intel Xeon).", "levels of the glass in our DFT code, once with HSE06 and twice with dielectric-dependent PBE0, 6 runs (108 atoms): 253 to 721 s each on 16 vCPUs (AMD EPYC, Intel Xeon).", "melt and quench of the insulator on the channel with PET-MAD, 10 runs (291 atoms): 1,222 to 1,994 s each on 16 vCPUs (AMD EPYC).", "r²SCAN relaxation of the stack in our DFT code, 10 runs (381 atoms): 354 to 1,267 s each on 16 vCPUs (AMD EPYC, Intel Xeon)."]}